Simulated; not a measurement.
{"formula": "Cr2FeN", "space_group": "Cmcm", "property": "magnetic moments under pressure", "method": {"name": "r²SCAN, from cells of slightly less and more volume with the shape and atoms relaxed, at 0 K", "program": "dft", "known_error": "In our tests of r²SCAN on three strongly magnetic metals, the net moment's fall with pressure was within 12% of the measured one in two of them, but three times too small in YFe₂, and in 29 crystals whose d ln m/d ln V was 1 or more, another meta-GGA found no magnetic order in half, and typically differed by a factor of two in the rest."}, "notes": ["r²SCAN can give V, Cr or Mn moments that are too large, or that the real metal lacks, and may then make it far too soft. In one test, on ten metals in which a third or more of the atoms were of those elements and had at least 1 μB, three bulk moduli were 24 to 43% below the measured ones, and the rest within 18%.", "The remaining notes are on the crystal's structure and ground state.", "r²SCAN can give a metal moments that are too large, or that the real one lacks, and can choose the wrong order.", "r²SCAN puts the magnetic metals Cr, Fe and Co too low in energy beside many of their compounds, so this crystal's energy above the hull may be too high."], "caution": "Some of these results are doubtful; see the notes after them.", "structure": {"cell": {"a": 2.702, "b": 4.79, "c": 13.349}, "sites": [["Cr", "8f", 0, 0.3392, 0.0912], ["Fe", "4c", 0, 0.9731, 0.25], ["N", "4a", 0, 0, 0]], "relaxed_in": "r²SCAN", "starting_structure": "a calculated one from the Open Quantum Materials Database"}, "values": {"log_moment_slope_with_log_volume": 1.39, "hydrostatic_bulk_modulus_GPa": 136}, "ground_state": {"method": "r²SCAN", "program": "dft", "energy_above_hull_meV_per_atom": 277, "magnetic_order": "antiferromagnetic"}, "notes_on_the_results": {"notes": ["With 2% less and more volume (steps of 0.02 in ln V), and the shape and atoms relaxed, in the same magnetic order, the pressure changes by +2.88 and −2.55 GPa, which is a bulk modulus of 136 GPa. Each 1% of volume changes a by 0.26%, b by 0.39% and c by 0.35%.", "The integral of the spin density's size, which is 2.00 μB per atom, changes by −2.81% when squeezed and by +2.75% when stretched, so d ln m/d ln V is 1.39.", "Its elastic constants didn't settle whether the structure is mechanically stable, and these results are for it with its symmetry kept.", "The remaining notes are on the crystal's structure and ground state.", "The crystal's relaxation began in space group P6_3/mmc with 8 atoms in the primitive cell, and didn't keep that symmetry."]}, "run_times": {"this_property": ["r²SCAN relaxation in a fixed cell, 6 runs (16 atoms, 528 k-points, spin-polarised): from 51 s (3 steps) to 2.7 min (4 steps) on 16 vCPUs, summing to 9.1 min."]}}